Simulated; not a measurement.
{"formula": "Pd2PtCu", "space_group": "Cmmm", "property": "optical response and colour of a metal", "method": {"name": "r²SCAN", "program": "dft", "known_error": "In our tests on 21 metals, its reflectance near 633 nm missed the measured one by 4 percentage points in the median, but by 19 to 28 in copper, TiN and AuAl₂, and in an earlier test by 38 in VN."}, "notes": ["The spectrum is that of independent particles, without local fields or spin–orbit coupling. The free electrons' damping isn't calculated, but taken as 0.1 eV. The transitions between bands are smeared by 0.1 eV, and their lifetimes, which would smooth peaks and dips, are left out.", "A reflectance is a flat surface's at normal incidence, and the colour is that of its mirror reflection in daylight. They and ε are means over polarisations. The film is free-standing and has that mean ε, and the sunlight is AM1.5G. The sphere is far smaller than the wavelength, and a value for a range is a mean over photon energy.", "r²SCAN puts the filled d bands of Cu too high, so any transitions from them begin too low, in a true metal by some tenths of an eV.", "The lowest plasmon is taken as the first energy at which ε₁ rises through zero with an ε₂ under 2, or under 5 if that zero is sharp."], "structure": {"cell": {"a": 5.401, "b": 7.736, "c": 2.729}, "sites": [["Pd", "4e", 0.25, 0.25, 0], ["Pt", "2c", 0.5, 0, 0.5], ["Cu", "2d", 0, 0, 0.5]], "relaxed_in": "r²SCAN", "starting_structure": "a calculated one from the Alexandria database"}, "values": {"unscreened_plasma_energy_of_free_electrons_eV": 6.81, "least_unscreened_plasma_energy_over_polarisations_eV": 6.31, "polarisation_of_plasmon_and_onset": "along c", "lowest_plasmon_eV": null, "interband_onset_eV": null, "reflectance_percent": {"450 nm": 65, "550 nm": 70, "633 nm": 73, "650 nm": 73}, "permittivity_at_633_nm": {"ε1": -16, "ε2": 17}, "interband_ε2": {"0.5 eV": 109, "0.75 eV": 53, "1 eV": 35, "1.25 eV": 25, "1.5 eV": 21, "2 eV": 16, "3 eV": 9.1, "5 eV": 4.8}, "plasmonic_quality_−ε1/ε2_at_633_nm": 0.93, "colour_CIELAB": {"L*": 87, "a*": 0, "b*": 4, "C*": 4}, "sunlight_absorbed_by_an_opaque_piece_percent": 23, "daylight_through_a_10_nm_film_percent": 24, "width_of_hyperbolic_range_eV": 0.0, "absorption_of_a_small_sphere_in_water_um2_per_um3": {"400 to 700 nm": 17, "700 to 1350 nm": 2.8}, "mean_interband_ε2_from_800_to_2500_nm": 41}, "ground_state": {"method": "r²SCAN", "program": "dft", "energy_above_hull_meV_per_atom": 0, "magnetic_order": "none"}, "notes_on_the_results": {"notes": ["The free electrons' plasma energy is 6.81 eV (6.4 along a, 6.3 along b and 7.6 along c). The plasmon is given for light polarised along c, where the crystal conducts best. That polarisation's ε₁ first rises through zero at 7.41 eV, but with an ε₂ of 2.9 that is too damped to count as a plasmon. With such a loss a zero counts only if its width is under a fifth of its energy, and this one's width is 6.51 eV. That polarisation has no plasmon up to 24 eV.", "For light polarised along c, the ε₂ of the transitions between bands is already over 1 at 0.3 eV, the lowest energy that is looked at, so no onset is given.", "At 633 nm, depending on the polarisation, it reflects 72% along a, 72% along b and 75% along c, a contrast of 3 points.", "The absorption of a small sphere of it in water has no strong, clear peak between 0.5 and 5 eV, but rises to 98 μm² per μm³ by 5 eV. The sphere's plasmon needs ε₁ near −3.5 and a small ε₂.", "From 7.41 eV to 7.53 eV, ε₁ is negative for one polarisation and positive for another. But to count as hyperbolic it has to be larger in size than ε₂ in both, and no such range is 0.05 eV wide. Within that stretch it comes nearest at 7.46 eV, where ε is −0.05 + 2.9i along a, −0.05 + 2.9i along b and 0.04 + 2.9i along c."]}, "run_times": {"this_property": ["r²SCAN single point with independent-particle optics (4 atoms, 1,024 k-points, 34 empty bands, k·p interpolation between the k-points): 6.2 min on 4 vCPUs (AMD EPYC)."]}}